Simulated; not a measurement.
{"formula": "BaCaTe4", "space_group": "P4/nbm", "property": "point defect", "of": {"defect": "Sb on Te's site"}, "method": {"name": "r²SCAN+rVV10 supercell at one k-point, searched from several starting structures in PBEsol, corrected for its size, and set against HSE06's band edges", "program": "VASP 6.6.1, with our DFT code for the band edges and the permittivity, and pydefect 0.10.1 for the correction", "known_error": "Twenty-four acceptors' levels were 0.26 eV from measured ones on average, and mostly too deep; formation energies were 0.5 eV off for Schottky and Frenkel pairs, nearly all in halides, and a like calculation of neutral oxygen vacancies was 0.8 eV off."}, "notes": ["Charges from +1 to −1 were calculated, in a supercell of 48 atoms whose images lie 13.0 Å apart. There, at one mean-value k-point, away from Γ, VASP relaxed nine defect structures with PBEsol, and then, with r²SCAN+rVV10, the best at each charge that the defect held. A relaxation stops, often at its first step in the second functional, once it is predicted to gain under 4 meV more in the first or 8 meV in the second, and that gain is counted. One that runs out of steps may have up to 50 meV left. The size correction (after Kumagai and Oba) uses a static permittivity of 10.6 to 14.0 by axis.", "Only the nearest neighbours are listed, so longer bonds may be left out."], "caution": "Some of these results are doubtful; see the notes after them.", "structure": {"origin_choice": 2, "cell": {"a": 7.005, "c": 8.461}, "sites": [["Ba", "2a", 0.25, 0.25, 0], ["Ca", "2b", 0.25, 0.25, 0.5], ["Te", "8m", 0.1091, 0.8909, 0.2734]], "relaxed_in": "r²SCAN+rVV10", "starting_structure": "a calculated one from the Alexandria database"}, "values": {"host_band_gap_eV": 0.85, "stable_charges": [0, -1], "transition_levels": [{"charges": "0/-1", "above_valence_band_eV": 0.03, "below_conduction_band_eV": 0.82, "kind": "shallow acceptor"}], "formation_energy_with_fermi_level_at_valence_band_top_eV": {"0": 1.53, "-1": 1.56}, "formation_energy_with_fermi_level_in_mid_gap_eV": 1.14, "growth_for_these_energies": {"favours_the_defect": "most", "chemical_potentials_from_elements_at_0_K_eV": {"Sb": -0.34, "Te": -0.04}, "in_equilibrium_with": ["the phases into which the crystal would decompose, in its place", "solid BaTe₃ from the Materials Project", "solid BaTe₂ from the Materials Project", "solid BaSbTe₃ from the Materials Project"]}}, "ground_state": {"method": "r²SCAN+rVV10", "program": "our DFT code", "energy_above_hull_meV_per_atom": 34, "magnetic_order": "none"}, "notes_on_the_results": {"notes": ["Aligned by the mean electrostatic potential, HSE06's valence-band top lies 0.20 eV below r²SCAN+rVV10's, and its conduction-band bottom 0.20 eV above r²SCAN+rVV10's, whose gap is 0.46 eV with the supercell's settings. These values leave out spin–orbit coupling, which narrows the ground state's gap by 0.05 eV. Unless it is said below, a deep level stays put while those edges move, so its depth changes by that edge's shift.", "The level (0/−1) is shallow: no deeper state of its hole was found by a search that began in PBEsol, and a hydrogen-like model with a calculated band mass of 0.36 free-electron masses binds it by roughly 0.03 eV.", "At a charge of −1, it has 2 Te at 2.82 to 3.29 Å and 2 Ca at 3.36 to 3.46 Å, where Te had 1 Te at 2.79 Å and 2 Ca at 3.31 Å.", "These energies put the crystal 34 meV per atom above its competing phases of other formulas, so it is taken as level with them, which narrows the chemical potentials' range or fixes them.", "With the Fermi level at the valence-band top, the formation energy is 2.18 eV at a charge of +1. By these runs that charge is never stable, and in a larger cell the defect may not keep it.", "The remaining notes are on the crystal's structure and ground state.", "In r²SCAN+rVV10, a gap as narrow as this crystal's is often half the real one, or less."]}, "run_times": {"this_property": ["Our DFT code, r²SCAN single point, 2 runs (12 atoms): 8 s (36 k-points) and 15 s (96 k-points) on 4 vCPUs.", "Our DFT code, r²SCAN single point with band energies, 3 runs (12 atoms): from 11 s (54 k-points, bands at 4 k-points) to 2.0 min (64 k-points, bands at 39 k-points) on 4 vCPUs, summing to 2.4 min.", "Our DFT code, HSE06 single point with band energies (12 atoms, 32 k-points, bands at 1 k-point): 91 s on 16 vCPUs (Intel Xeon 6975P-C).", "Our DFT code, r²SCAN DFPT Γ-point phonons, permittivity and Born charges with their ground state (12 atoms, 64 k-points, further k-points of its own for the field's response): 81 s on 16 vCPUs (AMD EPYC).", "pydefect, finite-size charge corrections, 8 runs: 2 to 3 s each on 4 vCPUs, summing to 23 s.", "Its runs, timed or not, include those on the perfect crystal, and any on an element, but not those behind its hull of competing phases."]}}